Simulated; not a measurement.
{"formula": "Cu2ZnSnS4", "space_group": "I-4", "property": "point defect", "of": {"defect": "Cu vacancy", "site": ["Cu", "2c", 0, 0.5, 0.25]}, "method": {"name": "DD-RSH-CAM supercell at one k-point, with the atoms held where r²SCAN left them after a search in PBEsol, and corrected for its size", "program": "VASP 6.6.1, with our DFT code for the band gap and the permittivities, and pydefect 0.10.1 for the correction", "known_error": "This sort of defect wasn't checked systematically, but donors' levels deeper than 0.1 eV were 0.4 eV from measured ones on average, and anion vacancies' 0.2 eV."}, "notes": ["Those differ slightly, which adds to the error of any difference between the runs, and can by itself fail a check.", "VASP then ran DD-RSH-CAM on two of the defect's structures and on the perfect cell, with the atoms held. Those are the states that were stable in r²SCAN or might become so, and the hybrid hasn't tested any other charge. The valence-band top is the perfect cell's highest level, moved by r²SCAN's step from its k-point to the true top, and the gap of 1.7 eV is DD-RSH-CAM's by our DFT code. These values leave out spin–orbit coupling, which hardly changes the ground state's gap. DD-RSH-CAM's share of exact exchange falls from 100% at short range to 11% at long range, which is the inverse of the crystal's electronic permittivity, and is half way between at 0.4 Å. In our tests DD-RSH-CAM gives Cu₂O its measured gap, but makes those of CuCl, CuBr and CuI 0.5 to 0.8 eV too wide.", "A shallow level's depth isn't the hybrid's own, since the model takes its mass and permittivity from the study in r²SCAN.", "The remaining notes are on the crystal's structure and ground state.", "r²SCAN puts Cu's and Ag's filled d levels too high, so such a compound's gap is typically 0.6 to 1.1 eV too narrow, and can close."], "caution": "Some of these results are doubtful; see the notes after them.", "values": {"host_band_gap_eV": 1.74, "stable_charges": [0, -1], "transition_levels": [{"charges": "0/-1", "above_valence_band_eV": 0.06, "below_conduction_band_eV": 1.68, "kind": "shallow acceptor"}]}, "structure": {"cell": {"a": 5.414, "c": 10.823}, "sites": [["Cu", "2a", 0, 0, 0], ["Cu", "2c", 0, 0.5, 0.25], ["Zn", "2b", 0, 0, 0.5], ["Sn", "2d", 0, 0.5, 0.75], ["S", "8g", 0.2422, 0.2642, 0.3791]], "relaxed_in": "r²SCAN", "starting_structure": "a measured one from the Crystallography Open Database"}, "ground_state": {"method": "r²SCAN", "program": "our DFT code", "energy_above_hull_meV_per_atom": 2, "magnetic_order": "none"}, "notes_on_the_results": {"notes": ["Charges from +1 to −1 were calculated, in a supercell of 48 atoms whose images lie 10.1 Å apart. There, at one mean-value k-point, away from Γ, VASP relaxed seven defect structures with PBEsol, and then, with r²SCAN, the best at each charge that the defect held. A relaxation stops, often at its first step in the second functional, once it is predicted to gain under 4 meV more in the first or 8 meV in the second, and that gain is counted. One that runs out of steps may have up to 50 meV left. The size correction (after Kumagai and Oba) uses a static permittivity of 10.8 to 11.3 by axis, from our DFT code's perturbation theory with r²SCAN. That functional gives this crystal a direct gap of only 0.48 eV, so the permittivity is a rough one, from a coarse k-mesh that avoids the points of high symmetry. Of two sites it is on the one that is lowest at a charge of −1, by 0.02 eV in PBEsol. Its other charges were started only there, and on another site its levels may differ.", "As the Fermi level rises through the gap, the defect's charge goes from 0 to −1. (0/−1) is shallow: no deeper state of its hole was found, and a hydrogen-like model with a calculated band mass of 0.5 free-electron masses binds it by roughly 0.057 eV. No positive state was found to be stable in the gap.", "Counting from the valence-band top, the study from r²SCAN's energies, in HSE06's gap of 1.3 eV, has (0/−1) shallow, about 0.057 eV from the valence-band top by a hydrogen-like model.", "At a charge of −1, its 4 nearest S (at first 2.30 Å away) move by under 0.05 Å on average.", "In DD-RSH-CAM some of the charge is in a band at a charge of 0, so that state is left out.", "These further numbers aren't settled. A state at a charge of 0 isn't counted, since some of the charge is in a band. If it is counted, then by DD-RSH-CAM's own states, at 0 and −1, (0/−1) lies 0.18 eV above the valence-band top. The energy of so spread a hole depends on the cell. At its one k-point, the perfect crystal's highest filled level lies 0.16 eV below the valence-band top, and the hole gains up to 0.20 eV by exchange with itself."]}, "run_times": {"this_property": ["Our DFT code, r²SCAN DFPT permittivity and Born charges with their ground state (8 atoms, 245 k-points, 245-point k-mesh for the density and further k-points of its own for the field's response): 53 s on 16 vCPUs (AMD EPYC).", "Our DFT code, RPA@r²SCAN dielectric matrix at one q-point with its ground state (8 atoms, 4 k-points, 662 empty bands, 150 eV screening cutoff): 10 s on 16 vCPUs (Intel Xeon).", "Our DFT code, DD-RSH-CAM single point (8 atoms, 5×5×5 k-mesh): 53 s on 16 vCPUs (AMD EPYC).", "Our DFT code, DD-RSH-CAM's screened stand-in single point with band energies (8 atoms, 5×5×5 k-mesh, bands at 1 k-point): 61 s on 16 vCPUs (AMD EPYC).", "Our DFT code, HSE06 single point with band energies (8 atoms, 5×5×5 k-mesh, bands at 1 k-point): 61 s on 16 vCPUs (AMD EPYC).", "Our DFT code, r²SCAN single point with band energies (8 atoms, 128 k-points, bands at 4 k-points): 10 s on 4 vCPUs (AMD EPYC).", "Our DFT code, r²SCAN DFPT permittivity and Born charges with their ground state (8 atoms, 4×4×4 k-mesh): 4.4 min on 4 vCPUs (AMD EPYC).", "Our DFT code, r²SCAN DFPT Γ-point phonons with their ground state (8 atoms, 4×4×4 k-mesh): 4.3 min on 16 vCPUs (AMD EPYC).", "pydefect, finite-size charge corrections, 7 runs: 2 to 3 s each on 4 vCPUs, summing to 17 s.", "Its runs, timed or not, include those on the perfect crystal, and the semilocal search for the defect's structures."]}}